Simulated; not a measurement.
{"formula": "SbBO3", "space_group": "C2/c", "property": "orbital make-up of the electronic states", "method": {"name": "r²SCAN+rVV10, with Löwdin's projections of the states", "program": "our DFT code", "known_error": "In our tests on 61 crystals, our DFT code and VASP agreed within 0.05 eV on a centre and 1 point on a share nine times in ten, but another choice of orbitals often changes a share by 10 to 60% of itself, and typically moves a centre by 0.1 eV, or by 0.3 for an early metal's d and 0.7 for a metal's p."}, "notes": ["Our DFT code projects the states on free atoms' orbitals, made orthogonal by Löwdin's method, and our own script averages over energy, so counts and shares are approximate.", "A shell's centre is the mean energy of the middle 80% of its filled states, over all its element's atoms, and its marks are the means around their 10% and 90% points. Its count includes its share of the bonds, so a formally empty shell has one too.", "What a shell has below the lowest energy that is counted, as in the 2s bands of N, O and F, is left out, so its count can be short.", "Energies are from the valence-band top, and states are counted down to −12 eV, or −17 for Sb 5s. A shell may have gaps between its marks, so its centre is a mean and needn't be a level. Weight in a distant band can pull a mark far out, and the centre too.", "The shares of the highest filled and the lowest empty state are means over any states that are degenerate with them. Those within 0.3 eV can differ, since a flatter band nearby can outweigh that state.", "The rest of the states lies in shells that aren't named, such as most elements' outer s, or in no orbital, as between the atoms.", "These states are calculated without spin–orbit coupling, which would split Sb 5p.", "The remaining notes are on the crystal's structure and ground state.", "The gap in r²SCAN+rVV10 is typically 20 to 30% too narrow, by our tests."], "caution": "The crystal's structure or ground state is in some doubt; see the notes after the results.", "structure": {"cell": {"a": 6.974, "b": 6.915, "c": 11.436, "beta": 98.56}, "sites": [["Sb", "8f", 0.1694, 0.1657, 0.1393], ["B", "8f", 0.1045, 0.2531, 0.6249], ["O", "8f", 0.0917, 0.2433, 0.9213], ["O", "8f", 0.1767, 0.3977, 0.6993], ["O", "8f", 0.2806, 0.3959, 0.4039]], "relaxed_in": "r²SCAN+rVV10", "starting_structure": "a calculated one from the Materials Project"}, "values": {"filled_shells": {"Sb 5s": {"electrons_per_atom": 1.6, "centre_eV": -5.85, "lower_mark_eV": -9.5, "upper_mark_eV": -0.2}, "Sb 5p": {"electrons_per_atom": 1.5, "centre_eV": -3.74, "lower_mark_eV": -6.6, "upper_mark_eV": -0.4}, "B 2p": {"electrons_per_atom": 1.0, "centre_eV": -5.02, "lower_mark_eV": -7.5, "upper_mark_eV": -2.7}, "O 2p": {"electrons_per_atom": 5.0, "centre_eV": -3.44, "lower_mark_eV": -7.3, "upper_mark_eV": -0.9}}, "shares_within_0.3_eV_of_the_valence_band_top_percent": {"O 2p": 64, "Sb 5s": 19, "Sb 5p": 14, "B 2p": 1, "the rest": 2}, "shares_within_0.3_eV_of_the_conduction_band_bottom_percent": {"Sb 5p": 62, "O 2p": 16, "B 2p": 4, "Sb 5s": 1, "the rest": 18}, "shares_of_the_highest_filled_state_percent": {"O 2p": 63, "Sb 5s": 21, "Sb 5p": 13, "B 2p": 1, "the rest": 2}, "shares_of_the_lowest_empty_state_percent": {"Sb 5p": 62, "O 2p": 16, "B 2p": 3, "Sb 5s": 1, "the rest": 19}}, "ground_state": {"method": "r²SCAN+rVV10", "program": "our DFT code", "energy_above_hull_meV_per_atom": 89, "magnetic_order": "none"}, "notes_on_the_results": {"notes": ["The remaining notes are on the crystal's structure and ground state.", "The crystal's relaxation moved far from the starting structure.", "The crystal's strongest bonds, judged by their lengths, formed layers before its relaxation, and now form a three-dimensional network.", "Another structure of this formula, one built by analogy with a form of BiBO₃, in space group P2_1/c, lies 55 meV per atom below the crystal."]}, "run_times": {"this_property": ["Our DFT code, r²SCAN+rVV10 single point with density of states (20 atoms, 75 k-points, 720-point k-mesh for the density of states): 46 s on 16 vCPUs (Intel Xeon)."]}}